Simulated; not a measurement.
{"formula": "AgAu2Zn", "space_group": "Cmmm", "property": "electric field gradients and quadrupole couplings", "method": {"name": "r²SCAN", "program": "dft", "known_error": "These runs use's own PAW data, which differ from the ground state's."}, "notes": ["The gradients are for atoms at rest. Vzz is the tensor's principal value of largest size. A coupling is the size of eQVzz/h, for the isotope's tabulated quadrupole moment Q (Stone, IAEA, INDC(NDS)-0833, 2021).", "Spin–orbit coupling is left out, which can move the gradients at and beside Au. In our tests it moved some heavy elements' by next to nothing, and Bi's in Bi₂Se₃ by over half."], "caution": "Some of these results are doubtful; see the notes after them.", "values": {"sites": {"Ag": {"Vzz_1e21_V_per_m2": -2.28, "asymmetry": 0.92}, "Au": {"Vzz_1e21_V_per_m2": 8.02, "asymmetry": 0.97, "isotope": "197Au", "quadrupole_coupling_size_MHz": 106, "highest_NQR_line_MHz": 60.9}, "Zn": {"Vzz_1e21_V_per_m2": -1.1, "asymmetry": 0.94, "isotope": "67Zn", "quadrupole_coupling_size_MHz": 3.25, "highest_NQR_line_MHz": 0.869}}}, "structure": {"cell": {"a": 5.758, "b": 7.752, "c": 2.979}, "sites": [["Ag", "2a", 0, 0, 0], ["Au", "4f", 0.25, 0.25, 0.5], ["Zn", "2b", 0.5, 0, 0]], "relaxed_in": "r²SCAN", "starting_structure": "a calculated one from the Alexandria database"}, "ground_state": {"method": "r²SCAN", "program": "dft", "energy_above_hull_meV_per_atom": 36, "magnetic_order": "none"}, "notes_on_the_results": {"notes": ["By Löwdin's projections in the DFT code, Au's d orbitals hold 9.79 electrons, and dxy + dx²−y² − (dxz + dyz)/2 − dz² is 0.00, with z along the axis of Vzz. These counts move charge from anions to cations, so they compare only between sites with like neighbours, and to about 0.03 electron. A positive imbalance makes Vzz more positive, but uneven p orbitals, which aren't counted, often outweigh it.", "The gradient at Au is less sure than the known error says. Those of linear gold(I) were 11 to 38% too small, and those of square-planar gold(III) up to 1.9 mm/s off, most of all where the measured one is near zero.", "At Ag and Zn, a coarser mesh of k-points may change the gradient by up to a quarter, or by 0.04 × 10²¹ V/m² where it is small.", "Where the asymmetry is near 1, Vzz's sign and axis say little.", "The remaining notes are on the crystal's structure and ground state.", "The crystal lies 36 meV per atom above another structure of this formula, one built by analogy with a form of CuAgAu₂, in space group P4/mmm."]}, "run_times": {"this_property": ["r²SCAN single point with electric field gradients (4 atoms, 15,200 k-points): 71 s on 16 vCPUs (Intel Xeon).", "r²SCAN single point with electric field gradients on a coarser k-mesh as a check (4 atoms, 5,880 k-points): 52 s on 4 vCPUs (Intel Xeon).", "r²SCAN single point (4 atoms, 3,072 k-points): 78 s on 4 vCPUs (Intel Xeon).", "Together these used 28 vCPU-minutes."]}}